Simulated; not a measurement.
{"formula": "Rb3CeDy2S6", "space_group": "C2/m", "property": "magnetic ground state among collinear orders", "method": {"name": "r²SCAN+rVV10", "program": "our DFT code", "known_error": "On compounds of Ce, Yb and the actinides in our tests, it told rightly whether a magnet has a net moment or is an antiferromagnet in 29 of 41, and gave moments to 30 of 43 that have no magnetic order. Its competing phases and elements may have used any of our builds. Put on one zero, their energies agreed within 0.13 meV per atom in nine of ten, but about one magnetic run in fifty ended in another state."}, "notes": ["The moments are spins alone, and a site's is that within a sphere whose radius is about 0.4 of its atom's shortest bond.", "Dy is calculated as trivalent, with its 4f electrons held in the core, so their moment and levels are left out. Its PAW file is pslibrary's, regenerated with an added f projector that was set by agreement with VASP.", "r²SCAN leaves the 4f electron of trivalent Ce at the Fermi level, which can make an insulator a metal. A partly filled 4f shell has several states in r²SCAN, and a calculation can end in one that is up to 0.1 eV per atom above the lowest.", "Beside the open 4f shell of trivalent Ce, Eu or Yb, the gap in r²SCAN+rVV10 usually opens at the 4f levels, and was 4 to 8 times too narrow in our tests on five oxides.", "The nearest spins form triangles, whose three spins can't all be opposed. So a non-collinear order, which this search leaves out, may be lower.", "The moment on Ce is the spin alone, without the orbital moment, which opposes the spin and is usually larger."], "caution": "Some of these results are doubtful; see the notes after them.", "values": {"magnetic_order_without_the_4f_moments_of_Dy": "antiferromagnetic", "kind_of_order_is_decided_in_this_method": false, "net_moment_without_the_4f_moments_of_Dy_μB_per_formula_unit": 0.0, "site_moments_without_the_4f_moments_of_Dy_μB": {"Ce": [0.99, -0.99]}, "list_of_orders": [{"order": "the ground state's order (spins opposed in 2/3 of the Ce–Ce pairs at 7.11 Å and all at 7.97 Å)", "energy_meV_per_magnetic_atom": -1.4}, {"order": "spins opposed in none of the Ce–Ce pairs at 7.11 Å and all at 7.97 Å", "energy_meV_per_magnetic_atom": 0.0}, {"order": "parallel spins", "energy_meV_per_magnetic_atom": 0}, {"order": "spins opposed in 2/3 of the Ce–Ce pairs at 7.11 Å and none at 7.97 Å", "energy_meV_per_magnetic_atom": 0.3}]}, "structure": {"cell": {"a": 7.112, "b": 12.317, "c": 7.967, "beta": 107.32}, "sites": [["Rb", "2a", 0, 0, 0], ["Rb", "4g", 0, 0.3351, 0], ["Ce", "2d", 0, 0.5, 0.5], ["Dy", "4h", 0, 0.1668, 0.5], ["S", "4i", 0.2216, 0, 0.695], ["S", "8j", 0.237, 0.3283, 0.6955]], "relaxed_in": "r²SCAN+rVV10", "starting_structure": "a calculated one from the Alexandria database"}, "ground_state": {"method": "r²SCAN+rVV10", "program": "our DFT code", "energy_above_hull_meV_per_atom": 4}, "notes_on_the_results": {"notes": ["By their coarse meshes of k-points, the list's energies can be several meV off.", "The magnetic order is undecided, since the lowest states are too close to rank with confidence. One of them has a net moment of 1.0 μB per formula unit, and the values are for another. Spins are opposed in 2/3 of the Ce–Ce pairs at 7.11 Å and in all at 7.97 Å. The spins form alternating (1 1 −1) layers, 5.4 Å apart. With its spins parallel, the net moment is 1.00 μB per formula unit, which counts the spin outside the spheres too. The spins lie 7.1 Å or more apart and hardly couple, so they would be paramagnetic at all but the lowest temperatures.", "This is the lowest state found from seven collinear starts. The list's distances and energies, per Ce, are from rougher runs with fewer k-points, on the structure relaxed from parallel spins. With the full k-points, and relaxed only where that promised a gain, this state lies 0.3 meV per Ce below parallel spins. Relaxing this order promised next to no gain, so its structure is the one to which the parallel start relaxed. The list leaves out the state without moments, which lies at +654."]}}